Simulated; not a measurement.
{"formula": "K2PtBr6", "space_group": "Fm-3m", "property": "infrared spectrum", "method": {"name": "r²SCAN+rVV10, from the harmonic vibrations at Γ and the Born charges, with the response to a field in r²SCAN", "program": "dft", "known_error": "In our tests of r²SCAN on 200 measured infrared and Raman lines of 41 crystals, half of the frequencies were within 1.6% and nine in ten within 7%, soft ones worst, but no intensity was compared with a measurement."}, "notes": ["By symmetry, the optical modes are A1g + Eg + 2T2g, seen in Raman spectra alone; 3T1u, seen in infrared spectra alone; and T1g + T2u, seen in neither.", "Only a few kinds of bond are examined in naming a mode's motion, so it may also stretch others.", "The lines are at their harmonic, transverse frequencies, and a negative one is imaginary. Stability away from Γ wasn't calculated. Intensities are areas, averaged over directions and for a mole of the formula as it's written. A relative one has the largest as 100, and is null where symmetry forbids the line. Only the main shares of the kinetic energy are given.", "The values leave out spin–orbit coupling.", "The remaining notes are on the crystal's structure and ground state.", "In our tests on compounds of Rh, Ir, Pd, Pt or Au with oxygen or a halogen, the gap in r²SCAN+rVV10 was typically 30 to 50% narrower than HSE06's, which may itself be too wide."], "caution": "Some of these results are doubtful; see the notes after them.", "structure": {"cell": {"a": 10.227}, "sites": [["K", "8c", 0.25, 0.25, 0.25], ["Pt", "4a", 0, 0, 0], ["Br", "24e", 0.2422, 0, 0]], "relaxed_in": "r²SCAN+rVV10", "starting_structure": "a measured one from the Crystallography Open Database"}, "values": {"infrared_active_lines": 3, "strongest_line_cm-1": null, "as_calculated_for_the_unstable_structure": {"strongest_line_cm-1": 66, "its_intensity_km_per_mol": 272, "total_intensity_km_per_mol": 424, "highest_polar_longitudinal_frequency_cm-1": 244, "lines": [{"frequency_cm-1": -27, "symmetry": "T1g", "relative_intensity": null, "raman_active": false, "kinetic_energy": "Br 100%", "motion": "turns PtBr₆ groups"}, {"frequency_cm-1": 66, "symmetry": "T1u", "relative_intensity": 100, "raman_active": false, "kinetic_energy": "K 88%"}, {"frequency_cm-1": 67, "symmetry": "T2g", "relative_intensity": null, "raman_active": true, "kinetic_energy": "K 95%"}, {"frequency_cm-1": 84, "symmetry": "T2u", "relative_intensity": null, "raman_active": false, "kinetic_energy": "Br 100%", "motion": "bends PtBr₆ groups"}, {"frequency_cm-1": 107, "symmetry": "T2g", "relative_intensity": null, "raman_active": true, "kinetic_energy": "Br 95%", "motion": "bends PtBr₆ groups"}, {"frequency_cm-1": 122, "symmetry": "T1u", "relative_intensity": 0, "raman_active": false, "kinetic_energy": "Br 80%, Pt 18%", "motion": "bends PtBr₆ groups"}, {"frequency_cm-1": 192, "symmetry": "Eg", "relative_intensity": null, "raman_active": true, "kinetic_energy": "Br 100%", "motion": "stretches Pt–Br antisymmetrically"}, {"frequency_cm-1": 218, "symmetry": "A1g", "relative_intensity": null, "raman_active": true, "kinetic_energy": "Br 100%", "motion": "stretches Pt–Br symmetrically"}, {"frequency_cm-1": 239, "symmetry": "T1u", "relative_intensity": 55, "raman_active": false, "kinetic_energy": "Pt 51%, Br 49%", "motion": "stretches Pt–Br antisymmetrically"}]}}, "measured": ["The measured highest infrared-active phonon that isn't an LO mode is 251 cm⁻¹, at room temperature, by infrared spectroscopy (Parker et al., Inorganic Chemistry, 2022).", "A measured frequency includes anharmonicity, which a harmonic one leaves out, and a mode that the measurement doesn't see can lie higher."], "ground_state": {"method": "r²SCAN+rVV10", "program": "dft", "energy_above_hull_meV_per_atom": 0, "magnetic_order": "none"}, "notes_on_the_results": {"notes": ["No line or strength counts as a value, since the structure is unstable.", "The Born charges, as means over directions and each element's atoms, are 1.26 for K, 1.11 for Pt and −0.60 for Br. A line's dipole needn't follow from the mean Born charges, since their principal values run from −1.51 to −0.15 for Br. A flat surface's strongest phonon polariton, at which the permittivity is −1, lies at 87 cm⁻¹.", "An imaginary frequency means that in r²SCAN+rVV10 the crystal would distort along that vibration. Moving the atoms along the vibration at 27i cm⁻¹ would lower the space group to I4/m, R-3 or C2/m, or further, depending on how its components are combined."]}, "run_times": {"this_property": ["r²SCAN+rVV10 finite-difference Γ-point phonons with their ground state, 2 runs (9 atoms): 25 s (5×5×5 k-mesh) and 45 s (7×7×7 k-mesh) on 16 vCPUs (Intel Xeon).", "r²SCAN DFPT permittivity and Born charges with their ground state (9 atoms, 5×5×5 k-mesh, further k-points of its own for the field's response): 16 s on 16 vCPUs (AMD EPYC).", "Together these used 23 vCPU-minutes."]}}